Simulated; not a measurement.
{"series": "A molecule breaks one of a surface atom's bonds (the proton's relay: none; the surface: Si₀.₅Ge₀.₅(100)-(2×1), with one H on each dimer atom; the site: 5; the bond: to *SiH (a dimer bond); the atom's end groups: H; the atom's bonds to the solid: 3)", "what_changes": "the etchant", "about": "These values are gathered from the members' own records, and the series may have further members that aren't given here. A pair of members is compared in the methods that have both. The methods disagree on it if two put it in opposite orders, each by more than any stated margin, and it's otherwise too close to tell if one is within that margin. Signs are counted likewise. A percentage is null where the mean size is within the margin. Agreement between methods doesn't show that they're right.", "quantities": [{"quantity": "the barrier from the lowest earlier minimum on the surface to the saddle, in eV", "methods_and_checks": [{"for": ["HCl", "HF", "H₂O"], "about": "Plane-wave PAW DFT on slabs in VASP 6.6.1, with no zero-point terms. A learned potential proposed the structures, r²SCAN+rVV10 converged them, and any other method is a single point on those. Where 17 saddles from the same search were set against experiments, mostly for small molecules on silicon and metals, r²SCAN+rVV10's energy from the gas was off by 0.38 eV on average (70% of their mean size), and too low in 16. Against seven measured activation energies of eliminations from silanes, halodisilanes and germanes in the gas, r²SCAN+rVV10 with zero-point terms was off by 0.18 eV on average (8%), and missed our mark on the changes between like reactions (0.28 eV off, or about 100% of their mean size). On those molecules ωB97M-V (7%) and CCSD(T) (5%) met our marks. The highest step of one atom's removal didn't predict the measured activation energies of eight whole etches of Si and SiO₂, and missed our mark. Three of those, all by halogens or their atoms, had a stage for which no path to a stable product was found, and the other five were off by 0.8 eV on average (about 80%). These checks, and any counts of repeated searches, are from calculations in our DFT code, another code. The quickest 26 of 28 steps that were searched afresh in both codes had the same sort of outcome, though in one a search found only a part of the path. Their r²SCAN+rVV10 barriers and other energies differed by a mean 0.018 eV (under 2%), and by at most 0.05 eV but for two reaction energies (0.13 and 0.28 eV), whose searches probably found different products. The other 2 weren't compared. RPBE has no dispersion term, so can put a state that dispersion binds, as it does a large adsorbed molecule, far too high. The methods' agreement is therefore also counted without it. A value “on a cluster” is a hybrid's on the slab, corrected to the named method on a cluster that is cut from it, and so isn't independent of that hybrid's."}, {"for": ["H₂O₂"], "about": "Plane-wave PAW DFT on slabs in VASP 6.6.1, with no zero-point terms. A learned potential proposed the structures, r²SCAN+rVV10 converged them, and any other method is a single point on those. Where 17 saddles from the same search were set against experiments, mostly for small molecules on silicon and metals, r²SCAN+rVV10's energy from the gas was off by 0.38 eV on average (70% of their mean size), and too low in 16. Against seven measured activation energies of eliminations from silanes, halodisilanes and germanes in the gas, r²SCAN+rVV10 with zero-point terms was off by 0.18 eV on average (8%), and missed our mark on the changes between like reactions (0.28 eV off, or about 100% of their mean size). On those molecules ωB97M-V (7%) and CCSD(T) (5%) met our marks. The highest step of one atom's removal didn't predict the measured activation energies of eight whole etches of Si and SiO₂, and missed our mark. Three of those, all by halogens or their atoms, had a stage for which no path to a stable product was found, and the other five were off by 0.8 eV on average (about 80%). These checks, and any counts of repeated searches, are from calculations in our DFT code, another code. The quickest 26 of 28 steps that were searched afresh in both codes had the same sort of outcome, though in one a search found only a part of the path. Their r²SCAN+rVV10 barriers and other energies differed by a mean 0.018 eV (under 2%), and by at most 0.05 eV but for two reaction energies (0.13 and 0.28 eV), whose searches probably found different products. The other 2 weren't compared. RPBE has no dispersion term, so can put a state that dispersion binds, as it does a large adsorbed molecule, far too high. The methods' agreement is therefore also counted without it."}], "members": [{"member": "HCl", "note": "Its own record lists a doubt.", "r²SCAN+rVV10": 1.45, "HSE06-D3(BJ)": 1.59, "rev-vdW-DF2": 1.35, "RPBE": 1.53, "ωB97M-V on a cluster": 1.7}, {"member": "HF", "note": "Its own record lists a doubt.", "r²SCAN+rVV10": 1.57, "HSE06-D3(BJ)": 1.62, "rev-vdW-DF2": 1.41, "RPBE": 1.45, "ωB97M-V on a cluster": 1.72}, {"member": "H₂O", "note": "Its own record lists a doubt.", "r²SCAN+rVV10": 1.52, "HSE06-D3(BJ)": 1.52, "rev-vdW-DF2": 1.36, "RPBE": 1.38, "ωB97M-V on a cluster": 1.63}, {"member": "H₂O₂", "note": "No path was found. A search for the etchant's first reaction there has a record of its own."}], "agreement": {"margin": 0.03, "all methods but RPBE and ωB97M-V on a cluster": {"on_each_member's_sign": {"agree": 3, "disagree": 0}, "on_each_pair's_order": {"agree": 1, "disagree": 1, "too_close_to_tell": 1}}, "all methods": {"on_each_member's_sign": {"agree": 3, "disagree": 0}, "on_each_pair's_order": {"agree": 1, "disagree": 2}}, "HSE06-D3(BJ) against r²SCAN+rVV10": {"on_each_member's_sign": {"agree": 3, "disagree": 0}, "on_each_pair's_order": {"agree": 1, "disagree": 1, "too_close_to_tell": 1}, "mean_difference": 0.0633, "mean_absolute_difference_as_percent_of_the_mean_size": 4.2, "mean_absolute_difference_in_changes_between_members_as_percent_of_their_mean_size": 116.7}, "rev-vdW-DF2 against r²SCAN+rVV10": {"on_each_member's_sign": {"agree": 3, "disagree": 0}, "on_each_pair's_order": {"agree": 2, "disagree": 0, "too_close_to_tell": 1}, "mean_difference": -0.14, "mean_absolute_difference_as_percent_of_the_mean_size": 9.3, "mean_absolute_difference_in_changes_between_members_as_percent_of_their_mean_size": 50.0}, "RPBE against r²SCAN+rVV10": {"on_each_member's_sign": {"agree": 3, "disagree": 0}, "on_each_pair's_order": {"agree": 1, "disagree": 2}, "mean_difference": -0.06, "mean_absolute_difference_as_percent_of_the_mean_size": 7.5, "mean_absolute_difference_in_changes_between_members_as_percent_of_their_mean_size": 183.3}, "ωB97M-V on a cluster against r²SCAN+rVV10": {"on_each_member's_sign": {"agree": 3, "disagree": 0}, "on_each_pair's_order": {"agree": 1, "disagree": 1, "too_close_to_tell": 1}, "mean_difference": 0.17, "mean_absolute_difference_as_percent_of_the_mean_size": 11.2, "mean_absolute_difference_in_changes_between_members_as_percent_of_their_mean_size": 116.7}}}, {"quantity": "the largest rise on the whole way from the reactants to the products, any desorption included, in eV", "methods_and_checks": [{"for": ["HCl", "HF", "H₂O"], "about": "Plane-wave PAW DFT on slabs in VASP 6.6.1, with no zero-point terms. A learned potential proposed the structures, r²SCAN+rVV10 converged them, and any other method is a single point on those. Where 17 saddles from the same search were set against experiments, mostly for small molecules on silicon and metals, r²SCAN+rVV10's energy from the gas was off by 0.38 eV on average (70% of their mean size), and too low in 16. Against seven measured activation energies of eliminations from silanes, halodisilanes and germanes in the gas, r²SCAN+rVV10 with zero-point terms was off by 0.18 eV on average (8%), and missed our mark on the changes between like reactions (0.28 eV off, or about 100% of their mean size). On those molecules ωB97M-V (7%) and CCSD(T) (5%) met our marks. The highest step of one atom's removal didn't predict the measured activation energies of eight whole etches of Si and SiO₂, and missed our mark. Three of those, all by halogens or their atoms, had a stage for which no path to a stable product was found, and the other five were off by 0.8 eV on average (about 80%). These checks, and any counts of repeated searches, are from calculations in our DFT code, another code. The quickest 26 of 28 steps that were searched afresh in both codes had the same sort of outcome, though in one a search found only a part of the path. Their r²SCAN+rVV10 barriers and other energies differed by a mean 0.018 eV (under 2%), and by at most 0.05 eV but for two reaction energies (0.13 and 0.28 eV), whose searches probably found different products. The other 2 weren't compared. RPBE has no dispersion term, so can put a state that dispersion binds, as it does a large adsorbed molecule, far too high. The methods' agreement is therefore also counted without it. A value “on a cluster” is a hybrid's on the slab, corrected to the named method on a cluster that is cut from it, and so isn't independent of that hybrid's."}, {"for": ["H₂O₂"], "about": "Plane-wave PAW DFT on slabs in VASP 6.6.1, with no zero-point terms. A learned potential proposed the structures, r²SCAN+rVV10 converged them, and any other method is a single point on those. Where 17 saddles from the same search were set against experiments, mostly for small molecules on silicon and metals, r²SCAN+rVV10's energy from the gas was off by 0.38 eV on average (70% of their mean size), and too low in 16. Against seven measured activation energies of eliminations from silanes, halodisilanes and germanes in the gas, r²SCAN+rVV10 with zero-point terms was off by 0.18 eV on average (8%), and missed our mark on the changes between like reactions (0.28 eV off, or about 100% of their mean size). On those molecules ωB97M-V (7%) and CCSD(T) (5%) met our marks. The highest step of one atom's removal didn't predict the measured activation energies of eight whole etches of Si and SiO₂, and missed our mark. Three of those, all by halogens or their atoms, had a stage for which no path to a stable product was found, and the other five were off by 0.8 eV on average (about 80%). These checks, and any counts of repeated searches, are from calculations in our DFT code, another code. The quickest 26 of 28 steps that were searched afresh in both codes had the same sort of outcome, though in one a search found only a part of the path. Their r²SCAN+rVV10 barriers and other energies differed by a mean 0.018 eV (under 2%), and by at most 0.05 eV but for two reaction energies (0.13 and 0.28 eV), whose searches probably found different products. The other 2 weren't compared. RPBE has no dispersion term, so can put a state that dispersion binds, as it does a large adsorbed molecule, far too high. The methods' agreement is therefore also counted without it."}], "members": [{"member": "HCl", "note": "Its own record lists a doubt.", "r²SCAN+rVV10": 1.45, "HSE06-D3(BJ)": 1.59, "rev-vdW-DF2": 1.35, "RPBE": 1.66, "ωB97M-V on a cluster": 1.7}, {"member": "HF", "note": "Its own record lists a doubt.", "r²SCAN+rVV10": 1.57, "HSE06-D3(BJ)": 1.62, "rev-vdW-DF2": 1.41, "RPBE": 1.48, "ωB97M-V on a cluster": 1.72}, {"member": "H₂O", "note": "Its own record lists a doubt.", "r²SCAN+rVV10": 1.52, "HSE06-D3(BJ)": 1.52, "rev-vdW-DF2": 1.36, "RPBE": 1.52, "ωB97M-V on a cluster": 1.63}, {"member": "H₂O₂", "note": "No path was found. A search for the etchant's first reaction there has a record of its own."}], "agreement": {"margin": 0.03, "all methods but RPBE and ωB97M-V on a cluster": {"on_each_member's_sign": {"agree": 3, "disagree": 0}, "on_each_pair's_order": {"agree": 1, "disagree": 1, "too_close_to_tell": 1}}, "all methods": {"on_each_member's_sign": {"agree": 3, "disagree": 0}, "on_each_pair's_order": {"agree": 0, "disagree": 3}}, "HSE06-D3(BJ) against r²SCAN+rVV10": {"on_each_member's_sign": {"agree": 3, "disagree": 0}, "on_each_pair's_order": {"agree": 1, "disagree": 1, "too_close_to_tell": 1}, "mean_difference": 0.0633, "mean_absolute_difference_as_percent_of_the_mean_size": 4.2, "mean_absolute_difference_in_changes_between_members_as_percent_of_their_mean_size": 116.7}, "rev-vdW-DF2 against r²SCAN+rVV10": {"on_each_member's_sign": {"agree": 3, "disagree": 0}, "on_each_pair's_order": {"agree": 2, "disagree": 0, "too_close_to_tell": 1}, "mean_difference": -0.14, "mean_absolute_difference_as_percent_of_the_mean_size": 9.3, "mean_absolute_difference_in_changes_between_members_as_percent_of_their_mean_size": 50.0}, "RPBE against r²SCAN+rVV10": {"on_each_member's_sign": {"agree": 3, "disagree": 0}, "on_each_pair's_order": {"agree": 0, "disagree": 3}, "mean_difference": 0.04, "mean_absolute_difference_as_percent_of_the_mean_size": 6.6, "mean_absolute_difference_in_changes_between_members_as_percent_of_their_mean_size": 250.0}, "ωB97M-V on a cluster against r²SCAN+rVV10": {"on_each_member's_sign": {"agree": 3, "disagree": 0}, "on_each_pair's_order": {"agree": 1, "disagree": 1, "too_close_to_tell": 1}, "mean_difference": 0.17, "mean_absolute_difference_as_percent_of_the_mean_size": 11.2, "mean_absolute_difference_in_changes_between_members_as_percent_of_their_mean_size": 116.7}}}, {"quantity": "the saddle's energy from the gas, in eV", "methods_and_checks": [{"for": ["HCl", "HF", "H₂O"], "about": "Plane-wave PAW DFT on slabs in VASP 6.6.1, with no zero-point terms. A learned potential proposed the structures, r²SCAN+rVV10 converged them, and any other method is a single point on those. Where 17 saddles from the same search were set against experiments, mostly for small molecules on silicon and metals, r²SCAN+rVV10's energy from the gas was off by 0.38 eV on average (70% of their mean size), and too low in 16. Against seven measured activation energies of eliminations from silanes, halodisilanes and germanes in the gas, r²SCAN+rVV10 with zero-point terms was off by 0.18 eV on average (8%), and missed our mark on the changes between like reactions (0.28 eV off, or about 100% of their mean size). On those molecules ωB97M-V (7%) and CCSD(T) (5%) met our marks. The highest step of one atom's removal didn't predict the measured activation energies of eight whole etches of Si and SiO₂, and missed our mark. Three of those, all by halogens or their atoms, had a stage for which no path to a stable product was found, and the other five were off by 0.8 eV on average (about 80%). These checks, and any counts of repeated searches, are from calculations in our DFT code, another code. The quickest 26 of 28 steps that were searched afresh in both codes had the same sort of outcome, though in one a search found only a part of the path. Their r²SCAN+rVV10 barriers and other energies differed by a mean 0.018 eV (under 2%), and by at most 0.05 eV but for two reaction energies (0.13 and 0.28 eV), whose searches probably found different products. The other 2 weren't compared. RPBE has no dispersion term, so can put a state that dispersion binds, as it does a large adsorbed molecule, far too high. The methods' agreement is therefore also counted without it. A value “on a cluster” is a hybrid's on the slab, corrected to the named method on a cluster that is cut from it, and so isn't independent of that hybrid's."}, {"for": ["H₂O₂"], "about": "Plane-wave PAW DFT on slabs in VASP 6.6.1, with no zero-point terms. A learned potential proposed the structures, r²SCAN+rVV10 converged them, and any other method is a single point on those. Where 17 saddles from the same search were set against experiments, mostly for small molecules on silicon and metals, r²SCAN+rVV10's energy from the gas was off by 0.38 eV on average (70% of their mean size), and too low in 16. Against seven measured activation energies of eliminations from silanes, halodisilanes and germanes in the gas, r²SCAN+rVV10 with zero-point terms was off by 0.18 eV on average (8%), and missed our mark on the changes between like reactions (0.28 eV off, or about 100% of their mean size). On those molecules ωB97M-V (7%) and CCSD(T) (5%) met our marks. The highest step of one atom's removal didn't predict the measured activation energies of eight whole etches of Si and SiO₂, and missed our mark. Three of those, all by halogens or their atoms, had a stage for which no path to a stable product was found, and the other five were off by 0.8 eV on average (about 80%). These checks, and any counts of repeated searches, are from calculations in our DFT code, another code. The quickest 26 of 28 steps that were searched afresh in both codes had the same sort of outcome, though in one a search found only a part of the path. Their r²SCAN+rVV10 barriers and other energies differed by a mean 0.018 eV (under 2%), and by at most 0.05 eV but for two reaction energies (0.13 and 0.28 eV), whose searches probably found different products. The other 2 weren't compared. RPBE has no dispersion term, so can put a state that dispersion binds, as it does a large adsorbed molecule, far too high. The methods' agreement is therefore also counted without it."}], "members": [{"member": "HCl", "note": "Its own record lists a doubt.", "r²SCAN+rVV10": 1.25, "HSE06-D3(BJ)": 1.34, "rev-vdW-DF2": 1.14, "RPBE": 1.66, "ωB97M-V on a cluster": 1.49}, {"member": "HF", "note": "Its own record lists a doubt.", "r²SCAN+rVV10": 1.33, "HSE06-D3(BJ)": 1.42, "rev-vdW-DF2": 1.21, "RPBE": 1.48, "ωB97M-V on a cluster": 1.52}, {"member": "H₂O", "note": "Its own record lists a doubt.", "r²SCAN+rVV10": 1.26, "HSE06-D3(BJ)": 1.29, "rev-vdW-DF2": 1.14, "RPBE": 1.52, "ωB97M-V on a cluster": 1.41}, {"member": "H₂O₂", "note": "No path was found. A search for the etchant's first reaction there has a record of its own."}], "agreement": {"margin": 0.03, "all methods but RPBE and ωB97M-V on a cluster": {"on_each_member's_sign": {"agree": 3, "disagree": 0}, "on_each_pair's_order": {"agree": 2, "disagree": 0, "too_close_to_tell": 1}}, "all methods": {"on_each_member's_sign": {"agree": 3, "disagree": 0}, "on_each_pair's_order": {"agree": 0, "disagree": 2, "too_close_to_tell": 1}}, "HSE06-D3(BJ) against r²SCAN+rVV10": {"on_each_member's_sign": {"agree": 3, "disagree": 0}, "on_each_pair's_order": {"agree": 2, "disagree": 0, "too_close_to_tell": 1}, "mean_difference": 0.07, "mean_absolute_difference_as_percent_of_the_mean_size": 5.5, "mean_absolute_difference_in_changes_between_members_as_percent_of_their_mean_size": 75.0}, "rev-vdW-DF2 against r²SCAN+rVV10": {"on_each_member's_sign": {"agree": 3, "disagree": 0}, "on_each_pair's_order": {"agree": 2, "disagree": 0, "too_close_to_tell": 1}, "mean_difference": -0.117, "mean_absolute_difference_as_percent_of_the_mean_size": 9.1, "mean_absolute_difference_in_changes_between_members_as_percent_of_their_mean_size": 12.5}, "RPBE against r²SCAN+rVV10": {"on_each_member's_sign": {"agree": 3, "disagree": 0}, "on_each_pair's_order": {"agree": 0, "disagree": 2, "too_close_to_tell": 1}, "mean_difference": 0.273, "mean_absolute_difference_as_percent_of_the_mean_size": 21.4, "mean_absolute_difference_in_changes_between_members_as_percent_of_their_mean_size": 325.0}, "ωB97M-V on a cluster against r²SCAN+rVV10": {"on_each_member's_sign": {"agree": 3, "disagree": 0}, "on_each_pair's_order": {"agree": 1, "disagree": 0, "too_close_to_tell": 2}, "mean_difference": 0.193, "mean_absolute_difference_as_percent_of_the_mean_size": 15.1, "mean_absolute_difference_in_changes_between_members_as_percent_of_their_mean_size": 112.5}}}, {"quantity": "the adsorption energy, in eV", "methods_and_checks": ["Plane-wave PAW DFT on slabs in VASP 6.6.1, with no zero-point terms. A learned potential proposed the structures, r²SCAN+rVV10 converged them, and any other method is a single point on those. Where 17 saddles from the same search were set against experiments, mostly for small molecules on silicon and metals, r²SCAN+rVV10's energy from the gas was off by 0.38 eV on average (70% of their mean size), and too low in 16. Against seven measured activation energies of eliminations from silanes, halodisilanes and germanes in the gas, r²SCAN+rVV10 with zero-point terms was off by 0.18 eV on average (8%), and missed our mark on the changes between like reactions (0.28 eV off, or about 100% of their mean size). On those molecules ωB97M-V (7%) and CCSD(T) (5%) met our marks. The highest step of one atom's removal didn't predict the measured activation energies of eight whole etches of Si and SiO₂, and missed our mark. Three of those, all by halogens or their atoms, had a stage for which no path to a stable product was found, and the other five were off by 0.8 eV on average (about 80%). These checks, and any counts of repeated searches, are from calculations in our DFT code, another code. The quickest 26 of 28 steps that were searched afresh in both codes had the same sort of outcome, though in one a search found only a part of the path. Their r²SCAN+rVV10 barriers and other energies differed by a mean 0.018 eV (under 2%), and by at most 0.05 eV but for two reaction energies (0.13 and 0.28 eV), whose searches probably found different products. The other 2 weren't compared. RPBE has no dispersion term, so can put a state that dispersion binds, as it does a large adsorbed molecule, far too high. The methods' agreement is therefore also counted without it. A value “on a cluster” is a hybrid's on the slab, corrected to the named method on a cluster that is cut from it, and so isn't independent of that hybrid's."], "members": [{"member": "HCl", "note": "Its own record lists a doubt.", "r²SCAN+rVV10": -0.2, "HSE06-D3(BJ)": -0.25, "rev-vdW-DF2": -0.21, "RPBE": 0.13, "ωB97M-V on a cluster": -0.21}, {"member": "HF", "note": "Its own record lists a doubt.", "r²SCAN+rVV10": -0.24, "HSE06-D3(BJ)": -0.19, "rev-vdW-DF2": -0.2, "RPBE": 0.03, "ωB97M-V on a cluster": -0.2}, {"member": "H₂O", "note": "Its own record lists a doubt.", "r²SCAN+rVV10": -0.26, "HSE06-D3(BJ)": -0.23, "rev-vdW-DF2": -0.22, "RPBE": 0.13, "ωB97M-V on a cluster": -0.22}], "agreement": {"margin": 0.03, "all methods but RPBE and ωB97M-V on a cluster": {"on_each_member's_sign": {"agree": 3, "disagree": 0}, "on_each_pair's_order": {"agree": 0, "disagree": 1, "too_close_to_tell": 2}}, "all methods": {"on_each_member's_sign": {"agree": 0, "disagree": 2, "too_close_to_tell": 1}, "on_each_pair's_order": {"agree": 0, "disagree": 2, "too_close_to_tell": 1}}, "HSE06-D3(BJ) against r²SCAN+rVV10": {"on_each_member's_sign": {"agree": 3, "disagree": 0}, "on_each_pair's_order": {"agree": 0, "disagree": 1, "too_close_to_tell": 2}, "mean_difference": 0.01, "mean_absolute_difference_as_percent_of_the_mean_size": 18.6, "mean_absolute_difference_in_changes_between_members_as_percent_of_their_mean_size": 166.7}, "rev-vdW-DF2 against r²SCAN+rVV10": {"on_each_member's_sign": {"agree": 3, "disagree": 0}, "on_each_pair's_order": {"agree": 0, "disagree": 0, "too_close_to_tell": 3}, "mean_difference": 0.0233, "mean_absolute_difference_as_percent_of_the_mean_size": 12.9, "mean_absolute_difference_in_changes_between_members_as_percent_of_their_mean_size": 83.3}, "RPBE against r²SCAN+rVV10": {"on_each_member's_sign": {"agree": 0, "disagree": 2, "too_close_to_tell": 1}, "on_each_pair's_order": {"agree": 1, "disagree": 0, "too_close_to_tell": 2}, "mean_difference": 0.33, "mean_absolute_difference_as_percent_of_the_mean_size": 141.4, "mean_absolute_difference_in_changes_between_members_as_percent_of_their_mean_size": 200.0}, "ωB97M-V on a cluster against r²SCAN+rVV10": {"on_each_member's_sign": {"agree": 3, "disagree": 0}, "on_each_pair's_order": {"agree": 0, "disagree": 0, "too_close_to_tell": 3}, "mean_difference": 0.0233, "mean_absolute_difference_as_percent_of_the_mean_size": 12.9, "mean_absolute_difference_in_changes_between_members_as_percent_of_their_mean_size": 83.3}}}, {"quantity": "the reaction energy, in eV", "methods_and_checks": [{"for": ["HCl", "HF", "H₂O"], "about": "Plane-wave PAW DFT on slabs in VASP 6.6.1, with no zero-point terms. A learned potential proposed the structures, r²SCAN+rVV10 converged them, and any other method is a single point on those. Where 17 saddles from the same search were set against experiments, mostly for small molecules on silicon and metals, r²SCAN+rVV10's energy from the gas was off by 0.38 eV on average (70% of their mean size), and too low in 16. Against seven measured activation energies of eliminations from silanes, halodisilanes and germanes in the gas, r²SCAN+rVV10 with zero-point terms was off by 0.18 eV on average (8%), and missed our mark on the changes between like reactions (0.28 eV off, or about 100% of their mean size). On those molecules ωB97M-V (7%) and CCSD(T) (5%) met our marks. The highest step of one atom's removal didn't predict the measured activation energies of eight whole etches of Si and SiO₂, and missed our mark. Three of those, all by halogens or their atoms, had a stage for which no path to a stable product was found, and the other five were off by 0.8 eV on average (about 80%). These checks, and any counts of repeated searches, are from calculations in our DFT code, another code. The quickest 26 of 28 steps that were searched afresh in both codes had the same sort of outcome, though in one a search found only a part of the path. Their r²SCAN+rVV10 barriers and other energies differed by a mean 0.018 eV (under 2%), and by at most 0.05 eV but for two reaction energies (0.13 and 0.28 eV), whose searches probably found different products. The other 2 weren't compared. RPBE has no dispersion term, so can put a state that dispersion binds, as it does a large adsorbed molecule, far too high. The methods' agreement is therefore also counted without it. A value “on a cluster” is a hybrid's on the slab, corrected to the named method on a cluster that is cut from it, and so isn't independent of that hybrid's."}, {"for": ["H₂O₂"], "about": "Plane-wave PAW DFT on slabs in VASP 6.6.1, with no zero-point terms. A learned potential proposed the structures, r²SCAN+rVV10 converged them, and any other method is a single point on those. Where 17 saddles from the same search were set against experiments, mostly for small molecules on silicon and metals, r²SCAN+rVV10's energy from the gas was off by 0.38 eV on average (70% of their mean size), and too low in 16. Against seven measured activation energies of eliminations from silanes, halodisilanes and germanes in the gas, r²SCAN+rVV10 with zero-point terms was off by 0.18 eV on average (8%), and missed our mark on the changes between like reactions (0.28 eV off, or about 100% of their mean size). On those molecules ωB97M-V (7%) and CCSD(T) (5%) met our marks. The highest step of one atom's removal didn't predict the measured activation energies of eight whole etches of Si and SiO₂, and missed our mark. Three of those, all by halogens or their atoms, had a stage for which no path to a stable product was found, and the other five were off by 0.8 eV on average (about 80%). These checks, and any counts of repeated searches, are from calculations in our DFT code, another code. The quickest 26 of 28 steps that were searched afresh in both codes had the same sort of outcome, though in one a search found only a part of the path. Their r²SCAN+rVV10 barriers and other energies differed by a mean 0.018 eV (under 2%), and by at most 0.05 eV but for two reaction energies (0.13 and 0.28 eV), whose searches probably found different products. The other 2 weren't compared. RPBE has no dispersion term, so can put a state that dispersion binds, as it does a large adsorbed molecule, far too high. The methods' agreement is therefore also counted without it."}], "members": [{"member": "HCl", "note": "Its own record lists a doubt.", "r²SCAN+rVV10": -0.7, "HSE06-D3(BJ)": -0.69, "rev-vdW-DF2": -0.68, "RPBE": -0.24, "ωB97M-V on a cluster": -0.74}, {"member": "HF", "note": "Its own record lists a doubt. It's to the lowest product found. The path's own is -0.48 eV in r²SCAN+rVV10. ", "r²SCAN+rVV10": -0.58, "HSE06-D3(BJ)": -0.41, "rev-vdW-DF2": -0.51, "RPBE": -0.12}, {"member": "H₂O", "note": "Its own record lists a doubt. It's to the lowest product found. The path's own is -0.08 eV in r²SCAN+rVV10. ", "r²SCAN+rVV10": -0.18, "HSE06-D3(BJ)": -0.06, "rev-vdW-DF2": -0.13, "RPBE": 0.35}, {"member": "H₂O₂", "note": "Its own record lists a doubt. A search for the etchant's first reaction there has a record of its own.", "r²SCAN+rVV10": -4.68, "HSE06-D3(BJ)": -4.55, "rev-vdW-DF2": -4.41, "RPBE": -3.83}], "agreement": {"margin": 0.03, "all methods but RPBE and ωB97M-V on a cluster": {"on_each_member's_sign": {"agree": 4, "disagree": 0}, "on_each_pair's_order": {"agree": 6, "disagree": 0}}, "all methods": {"on_each_member's_sign": {"agree": 3, "disagree": 1}, "on_each_pair's_order": {"agree": 6, "disagree": 0}}, "HSE06-D3(BJ) against r²SCAN+rVV10": {"on_each_member's_sign": {"agree": 4, "disagree": 0}, "on_each_pair's_order": {"agree": 6, "disagree": 0}, "mean_difference": 0.107, "mean_absolute_difference_as_percent_of_the_mean_size": 7.0, "mean_absolute_difference_in_changes_between_members_as_percent_of_their_mean_size": 3.6}, "rev-vdW-DF2 against r²SCAN+rVV10": {"on_each_member's_sign": {"agree": 4, "disagree": 0}, "on_each_pair's_order": {"agree": 6, "disagree": 0}, "mean_difference": 0.102, "mean_absolute_difference_as_percent_of_the_mean_size": 6.7, "mean_absolute_difference_in_changes_between_members_as_percent_of_their_mean_size": 5.7}, "RPBE against r²SCAN+rVV10": {"on_each_member's_sign": {"agree": 3, "disagree": 1}, "on_each_pair's_order": {"agree": 6, "disagree": 0}, "mean_difference": 0.575, "mean_absolute_difference_as_percent_of_the_mean_size": 37.5, "mean_absolute_difference_in_changes_between_members_as_percent_of_their_mean_size": 9.1}}}]}